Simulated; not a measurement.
{"material": "amorphous Zr₀.₈Ho₀.₂O₁.₉ on 4H-SiC", "family": "amorphous insulators on GaN and silicon carbide", "design": {"channel": "4H-SiC", "host": "Zr", "guest": "Ho", "share": 0.2, "nitrogen": 0}, "what": "band alignment of amorphous Zr₀.₈Ho₀.₂O₁.₉ on 4H-SiC(0001)", "method": "The line-up is the mean of 10 stacks in r²SCAN, and the insulator's edges are the median of 6 vibrating cells in dielectric-dependent PBE0. All were quenched with the learned potential PET-MAD. The channel's edges are HSE06's, with spin–orbit coupling. The code is our DFT code, but for the channel's lattice and spin–orbit shift and the permittivity, which are VASP's. The interfaces are abrupt, with no interlayer. A stack has a gap if r²SCAN gives it over 0.3 eV at its one k-point. The others are averaged in, and the barriers are unsound if they are the majority. The optical permittivity is from r²SCAN in VASP.", "check_against_measurements": {"summary": "Barriers for holes were compared with 18 photoemission values from three groups, mostly of simple oxides on GaN. A change of insulator within one group's values was 0.63 eV off, against 1.03 eV for predicting no change, but among the metal oxides alone it was hardly better than predicting no change. Barriers for electrons failed the same check (1.6 eV off, no better than no change), and oxynitrides, the interface's own dipole and the other properties are unchecked.", "properties": {"barrier for holes": {"bar": "missed, with an error in a change of 0.63 eV, where 0.5 was allowed and predicting no change gives 1.03", "least_change_taken_as_resolved": "0.65 eV"}}, "failed": {"barrier for electrons": "an error in a change of 1.63 eV, against a bar of 0.50 and 1.60 for predicting no change"}}, "known_limit": "Against 12 measured cases on GaN and SiC, ten of this method's conduction edges were within about 0.8 eV, as often high as low. MgO's was about 3 eV too low, and that of an oxide of Al and Ti 1.5 eV too high. So a change in the barrier for electrons between insulators was no better than predicting none. Where our DFT code holds a lanthanide's 4f shell in the core, it uses pslibrary's PAW files with an added f projector. That projector was set by agreement with VASP, so a repeat in VASP isn't wholly independent.", "caveats": ["The learned potential treated Ho as Y. DFT has Ho with its 4f shell in the core, so the edges leave out any 4f levels.", "By our own rule, a cell is partly crystallised if its cations' strongest Bragg peak is over half a perfect crystal's. Glassy ones have 0.15 to 0.4 of it, and some lie between.", "The hybrid's gaps of these glasses can miss those of real films by about 2 eV either way. Silica's is 9.9 eV against a measured 8.9 (Afanas'ev and Stesmans, 2000), and MgO's barriers on GaN are 2.3 eV for holes and 0.1 for electrons, against a measured 1.2 and 2.8 (Supardan and colleagues, 2019)."], "percent_of_stacks_with_a_gap": 100.0, "channel_gap_ev": 3.137, "values": {"electron_barrier_ev": 0.345, "hole_barrier_ev": 2.196, "insulator_gap_ev": 5.679, "density_g_cm3": 5.993, "optical_permittivity": 4.384}, "standard_errors_of_sampling": {"electron_barrier_ev": 0.054, "hole_barrier_ev": 0.07, "insulator_gap_ev": 0.068, "density_g_cm3": 0.071, "optical_permittivity": 0.06}, "partly_crystallised_but_counted_with_the_rest": {"stacks": "1 of 10", "cells_of_the_glass": "1 of 6"}, "definitions": "The barrier for holes is the channel's valence edge less the insulator's, and that for electrons is the insulator's conduction edge less the channel's. By our own rule, the glass's valence edge passes over one filled level for every 20 anions, which in oxides usually puts it 0.2 to 0.7 eV under the highest, and with nitrogen can put it further. Its conduction edge passes over up to as many empty levels that are spread over fewer than ten atoms.", "run_times": ["r²SCAN and HSE06 on the channel's crystal in our DFT code (8 atoms): 8 s on 16 vCPUs (Intel Xeon).", "melt, quench and vibrations of the glass with PET-MAD, 6 runs (87 atoms): 1,401 to 1,498 s each on 4 vCPUs (AMD EPYC).", "r²SCAN relaxation of the glass in our DFT code, 6 runs (87 atoms): 111 to 267 s each on 16 vCPUs (AMD EPYC, Intel Xeon).", "levels of the glass in our DFT code, once with HSE06 and twice with dielectric-dependent PBE0, 6 runs (87 atoms): 180 to 390 s each on 16 vCPUs (AMD EPYC, Intel Xeon).", "melt and quench of the insulator on the channel with PET-MAD, 10 runs (267 atoms): 757 to 2,320 s each on 16 vCPUs (AMD EPYC, Intel Xeon).", "r²SCAN relaxation of the stack in our DFT code, 10 runs (363 atoms): 226 to 630 s each on 16 vCPUs (AMD EPYC, Intel Xeon)."]}